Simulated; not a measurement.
{"formula": "Cs2Hg2NiBr8", "space_group": "P-1", "property": "magnetic ordering temperature, exchange couplings and magnons", "method": {"name": "r²SCAN+U+rVV10 (U = 2.4 eV on Ni) fit to collinear orders' energies, with a classical Monte Carlo", "program": "The DFT code and UppASD 6.0.2", "known_error": "On oxides and fluorides with a U it was mostly too low, and came within a quarter of the measured ordering temperature for 7 of 9 in our first test but only 1 of 11 in a second, where it gave 0.1 to 2 times the measured one, and it was far too high for a ferromagnetic iodide."}, "notes": ["These values belong to the calculated collinear order, which may well not be the real one, and another order would have others.", "The couplings are from the energies of collinear orders, with the relaxed crystal held. 11 runs were made, in cells of up to 52 atoms. The k-meshes have 6 to 12 points.", "The model leaves out anisotropy, which can hold a collinear order against a small gain.", "The Curie–Weiss temperature is much rougher than an ordering temperature, and can have the wrong sign where couplings compete.", "A coupling's neighbours are the number of such pairs that an atom of its first site has, on average.", "With the same couplings, quantum spins S would have mean-field and Curie–Weiss temperatures (S + 1)/S times as large as these classical ones.", "With a U the couplings and magnons may still be too strong. Classical spins order too low, which can hide that in the temperature.", "The values leave out spin–orbit coupling.", "The remaining notes are on the crystal's structure and ground state.", "In our tests on five chlorides and bromides, the gap in r²SCAN with a U was up to 1.5 eV too narrow.", "r²SCAN+U+rVV10 can choose the wrong magnetic order, or give one to a crystal that really has none.", "With a U, an order of the d orbitals can distort a crystal far more than it really does."], "caution": "Some of these results are doubtful; see the notes after them.", "structure": {"cell": {"a": 7.172, "b": 7.18, "c": 10.119, "alpha": 73.5, "beta": 73.68, "gamma": 61.47}, "sites": [["Cs", "2i", 0.4018, 0.3995, 0.8207], ["Hg", "2i", 0.1397, 0.1253, 0.6134], ["Ni", "1a", 0, 0, 0], ["Br", "2i", 0.0798, 0.0814, 0.297], ["Br", "2i", 0.1015, 0.6298, 0.1325], ["Br", "2i", 0.3438, 0.3396, 0.4892], ["Br", "2i", 0.3712, 0.8974, 0.8657]], "relaxed_in": "r²SCAN+U+rVV10 (U = 2.4 eV on Ni)", "starting_structure": "a calculated one, made by putting other elements into a structure from the Materials Project or the Crystallography Open Database and relaxing it with the learned potential PET-OMat"}, "values": {"neel_temperature_K": null, "mean_field_temperature_K": null, "curie_weiss_temperature_K": -13, "model_keeps_the_order": false, "magnon_bandwidth_meV": null, "mean_spins_with_what_they_induce_μB": {"Ni": 2.0}, "chief_couplings": [{"pair": "Ni–Ni", "distance_Å": 7.18, "neighbours": 2, "spins": "opposed", "J_meV": 0.01}, {"pair": "Ni–Ni", "distance_Å": 7.33, "neighbours": 2, "spins": "opposed", "J_meV": -1.65}]}, "ground_state": {"method": "r²SCAN+U+rVV10", "program": "dft", "energy_above_hull_meV_per_atom": 65, "magnetic_order": "antiferromagnetic"}, "notes_on_the_results": {"notes": ["They are fitted to E = −Σ J e·e over pairs of unit vectors, so a positive J favours parallel spins. There are 4 couplings, out to 10.1 Å, which take in those of longer bonds. Of the couplings, 2 are too small to tell from none, and taken as none. The fit misses the energies by 0.01 meV per spin, where those energies span 3.3 meV per spin.", "All of one atom's couplings add up to: Ni +3.28 meV. In such a sum each counts as positive where it favours this order. In the model, parallel spins lie 3.3 meV per spin above this order, with the structure held.", "Cooled in UppASD, the model ends in a spiral or canted state, 0.02 meV per spin below this order. That gain is 1.1% of the cooled state's energy. In that state the Ni–Ni pairs at 7.18 Å that are opposed in this order have a mean cosine of +1.00.", "In a classical Monte Carlo (UppASD) the cooled state orders at 1.0 K, against 13 K in mean field. Since that state isn't the collinear order that was calculated, neither of its temperatures is given as a value. Its couplings of over a twentieth of the strongest join the spins only into chains. The Monte Carlo's figure then rests on what little holds the order together, and on the shape of the sample that was simulated, so it isn't given as a value. Whether and where the real crystal orders would also depend on quantum fluctuations and on the anisotropy, which is left out.", "The remaining notes are on the crystal's structure and ground state.", "The crystal's relaxation began in space group C2/m with 13 atoms in the primitive cell, and didn't keep that symmetry."]}, "run_times": {"this_property": ["r²SCAN+U+rVV10 single point, 11 runs (spin-polarised): from 26 s (26 atoms, 12 k-points) to 97 s (52 atoms, 8 k-points) on 16 vCPUs (Intel Xeon), summing to 9.5 min.", "UppASD, classical Heisenberg Monte Carlo temperature scan with the model's ground state (2 spins and 4 couplings per cell, supercells of some thousands of spins): 29 s on 16 vCPUs (AMD EPYC).", "Together these used 2.7 vCPU-hours."]}}